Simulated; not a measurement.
{"formula": "Pt2Bi3Sb", "space_group": "P2_1", "property": "plasma frequency and Fermi velocity", "method": {"name": "r²SCAN+rVV10", "program": "The DFT code and BoltzTraP2 26.3.1", "known_error": "In our tests on 28 metals, its plasma frequencies missed the measured ones by 13% in the median and were mostly too high, most of all in the magnets Fe and FeSn, at 1.7 and 2.6 times the measured."}, "notes": ["BoltzTraP2 interpolated the bands from 1469 irreducible k-points. The sums over the Fermi surface are at 300 K, without spin–orbit coupling. The plasma frequency is Drude's, unscreened. All electrons are taken to have one mean free path λ, which isn't calculated. Correlations that make electrons heavier are left out."], "structure": {"cell": {"a": 6.67, "b": 6.674, "c": 6.672, "beta": 91.26}, "sites": [["Pt", "2a", 0.2386, 0, 0.5001], ["Pt", "2a", 0.248, 0.4897, 0.9895], ["Bi", "2a", 0.118, 0.8646, 0.8708], ["Bi", "2a", 0.3745, 0.6221, 0.3716], ["Bi", "2a", 0.3797, 0.1218, 0.1308], ["Sb", "2a", 0.1245, 0.3664, 0.6242]], "relaxed_in": "r²SCAN+rVV10", "starting_structure": "a calculated one from the Materials Project"}, "values": {"plasma_frequency_eV": 2.8, "rms_fermi_velocity_1e5_m_per_s": 5.63, "resistivity_times_mean_free_path_1e-16_ohm_m2": 38.3, "lowest_plasma_frequency_eV": 2.72, "highest_plasma_frequency_eV": 2.89, "resistivity_times_mean_free_path_along_best_axis_1e-16_ohm_m2": 36.5, "resistivity_times_mean_free_path_along_worst_axis_1e-16_ohm_m2": 39.6}, "ground_state": {"method": "r²SCAN+rVV10", "program": "dft", "energy_above_hull_meV_per_atom": 13, "magnetic_order": "none"}, "notes_on_the_results": {"notes": ["The plasma frequency is 2.89 eV at 11° from [10−1], 2.77 along b and 2.72 at 11° from [101], with a root mean square of 2.80. On their own k-mesh, these sums have 0.23 states per eV and atom at the Fermi level.", "The resistivity times λ is 36.5 × 10⁻¹⁶ Ω m² at 12° from [10−1], 38.8 along b and 39.6 at 12° from [101], with a harmonic mean of 38.3.", "The remaining notes are on the crystal's structure and ground state.", "Spin–orbit coupling takes the ground state's density of states at the Fermi level from 0.23 to 0.17 per eV per atom."]}, "run_times": {"this_property": ["r²SCAN+rVV10 single point with band energies, 8 runs (12 atoms, 150 k-points): from 26 s (bands at 78 k-points) to 83 s (bands at 734 k-points) on 16 vCPUs (AMD EPYC), summing to 7.0 min.", "BoltzTraP2, band interpolation and Boltzmann transport, 4 runs (12 atoms, 7 bands): from 4 s (78 irreducible k-points) to 12 s (1,469 irreducible k-points) on 4 vCPUs (AMD EPYC), summing to 25 s.", "Together these used 1.9 vCPU-hours."]}}